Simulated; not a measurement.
{"formula": "ZnSiAs2", "space_group": "R3m", "property": "phonon spectrum", "method": {"name": "harmonic phonons by finite displacements in r²SCAN", "program": "The DFT code for the forces and phonopy 4.13 for the dynamical matrices, with our own scripts for the force constants, their interpolation and the sums", "known_error": "In our tests on crystals that r²SCAN makes metals without moments, the entropy at 298 K was typically 2% from the measured one and at worst 13% too low (13 crystals), the highest optical frequency at Γ, without any longitudinal shift, typically 4% and at worst 14% (14), and the zone's boundary wasn't tested. Those tests had phonopy's usual interpolation, and not this one, which hasn't been tested against measurement. It's least sure for the softest sound waves, which it can make too stiff or too soft, and so for the displacements, above all in layers, chains or molecules."}, "notes": ["The force constants are from frozen waves at 4 distinct wavevectors, on a superlattice that is at least 7 Å across.", "The electrons are smeared by 0.15 eV, which weakens any anomaly that comes from the Fermi surface.", "On a superlattice under 10 Å across the displacements may be off by 5% or more, since it has few of the long waves on which they rest.", "The sums over the modes are given whether or not the crystal survives to each temperature, and leave out anharmonicity, thermal expansion and the electrons' part.", "The k-points can move a metal's low modes far: in our tests a denser mesh raised one by half in one metal, and made a large imaginary one real in another.", "An instability that the Fermi surface causes between the calculated wavevectors could be missed, as could a weak one to a uniform strain.", "The Debye temperature is that of a Debye spectrum with the same mean frequency, and can lie far from the usual one, which rests on the sound waves.", "Wavevectors q are in the reciprocal axes of the conventional cell."], "caution": "Some of these results are doubtful; see the notes after them.", "values": {"has_imaginary_modes": false, "highest_frequency_cm-1": 440, "optical_frequencies_at_gamma_cm-1": [67, 67, 160, 220, 267, 267, 313, 313, 439], "frequencies_at_zone_boundary_cm-1": {"q = (0, 0, 3/2)": [46, 46, 66, 66, 119, 123, 220, 265, 265, 315, 315, 440], "q = (0, 1/2, 1)": [51, 64, 84, 110, 186, 201, 214, 254, 268, 284, 330, 418], "q = (1/2, 0, 1/2)": [57, 94, 117, 118, 172, 180, 218, 254, 271, 279, 317, 412]}, "dispersion_cm-1": {"(ζ, 0, 0)": {"ζ = 0": [0, 0, 0, 67, 67, 160, 220, 267, 267, 313, 313, 439], "ζ = 3/8*": [52, 78, 108, 111, 161, 190, 206, 259, 272, 284, 321, 416], "ζ = 3/4*": [54, 64, 90, 106, 136, 162, 212, 264, 271, 298, 319, 426], "ζ = 9/8*": [40, 53, 75, 80, 102, 149, 217, 265, 267, 310, 317, 436], "ζ = 3/2": [51, 64, 84, 110, 186, 201, 214, 254, 268, 284, 330, 418]}, "(ζ, ζ, 0)": {"ζ = 0": [0, 0, 0, 67, 67, 160, 220, 267, 267, 313, 313, 439], "ζ = 1/6*": [47, 71, 101, 109, 134, 183, 203, 261, 274, 295, 319, 420], "ζ = 1/4*": [62, 90, 107, 143, 164, 192, 205, 248, 279, 291, 313, 410], "ζ = 1/3*": [71, 88, 98, 161, 177, 190, 220, 231, 284, 299, 302, 406], "ζ = 1/2": [51, 64, 84, 110, 186, 201, 214, 254, 268, 284, 330, 418]}, "(0, 0, ζ)": {"ζ = 0": [0, 0, 0, 67, 67, 160, 220, 267, 267, 313, 313, 439], "ζ = 3/8*": [16, 16, 34, 67, 67, 159, 220, 267, 267, 313, 313, 439], "ζ = 3/4*": [31, 31, 66, 67, 67, 153, 219, 266, 266, 314, 314, 440], "ζ = 9/8*": [41, 41, 67, 67, 96, 140, 220, 265, 265, 315, 315, 440], "ζ = 3/2": [46, 46, 66, 66, 119, 123, 220, 265, 265, 315, 315, 440]}}, "density_of_states": {"bin_width_cm-1": 25, "percent_of_modes": [0, 3, 11, 11, 7, 4, 6, 8, 8, 2, 12, 10, 9, 1, 0, 0, 6, 2]}, "mean_frequency_cm-1": 203, "mean_frequency_by_element_cm-1": {"Zn": 160, "Si": 305, "As": 174}, "debye_temperature_of_the_mean_frequency_K": 390, "widest_gap_cm-1": 76, "branch_groups": [{"branches": 7, "range_cm-1": [0, 220], "kinetic_energy_percent": {"As": 63, "Zn": 30}}, {"branches": 4, "range_cm-1": [231, 330], "kinetic_energy_percent": {"Si": 42, "As": 36, "Zn": 22}}, {"branches": 1, "range_cm-1": [406, 440], "kinetic_energy_percent": {"Si": 83, "As": 17}}], "zero_point_energy_meV_per_atom": 37.8, "vibrational_free_energy_meV_per_atom": {"50 K": 37, "100 K": 34, "200 K": 16, "298 K": -11, "600 K": -137, "1000 K": -362}, "vibrational_entropy_J_per_K_mol_atoms": {"50 K": 3.6, "100 K": 10.5, "200 K": 22.4, "298 K": 31.0, "600 K": 47.6, "1000 K": 60.1}, "isochoric_heat_capacity_J_per_K_mol_atoms": {"50 K": 6.5, "100 K": 13.6, "200 K": 20.4, "298 K": 22.6, "600 K": 24.3, "1000 K": 24.7}, "isochoric_specific_heat_at_298_K_J_per_g_K": 0.372, "mean_on_site_force_constant_N_per_m": {"Zn": 127, "Si": 170, "As": 168}, "rms_displacement_along_one_axis_at_298_K_Å": {"Zn": 0.116, "Si": 0.093, "As": 0.096}, "rms_displacement_along_one_axis_at_0_K_Å": {"Zn": 0.049, "Si": 0.051, "As": 0.042}, "rms_displacement_by_axis_at_298_K_Å": {"Zn": {"c": 0.118, "perpendicular to c": 0.115}, "Si": {"c": 0.094, "perpendicular to c": 0.092}, "As": {"c": 0.092, "perpendicular to c": 0.098}}}, "measured": ["Measured on ZnSiAs2 (chalcopyrite, I-42d): Debye temperature 347 K (calorimetric, 0 K value, low-temperature specific heat).", "Measured on ZnSiAs2 (chalcopyrite, I-42d): Debye temperature 346.6 K (calorimetric, extrapolated to 0 K, heat capacity).", "Measured on ZnSiAs2 (chalcopyrite, I-42d): Debye temperature 336 K.", "Measured on ZnSiAs2 (I-42d): standard entropy 133.9 J/(mol K).", "Measured on ZnSiAs2 (I-42d): standard entropy 133.9 J/(mol K), or 33.48 J/(K·mol of atoms)."], "structure": {"cell": {"a": 3.956, "c": 19.28}, "sites": [["Zn", "3a", 0, 0, 0], ["Si", "3a", 0, 0, 0.4842], ["As", "3a", 0, 0, 0.3658], ["As", "3a", 0, 0, 0.8685]], "relaxed_in": "r²SCAN", "starting_structure": "a calculated one from the Materials Project"}, "ground_state": {"method": "r²SCAN", "program": "dft", "energy_above_hull_meV_per_atom": 110, "magnetic_order": "none"}, "notes_on_the_results": {"notes": ["For the interpolation, each force constant is shared among its pair's periodic images, with weights that fall as the seventh power of their distance, and the shares are then adjusted to meet Born and Huang's conditions of rotational invariance and zero stress. That leaves the modes at the superlattice's own wavevectors as they were calculated.", "The zone's boundary is listed only where a wave doubles the cell. The softest mode there has 53% of its kinetic energy on As and 43% on Zn, and moves the atoms mostly perpendicular to c.", "It's calculated as a metal, without LO–TO splitting, so if the real crystal has a gap, the top of each band of modes may be too low.", "The dispersion's lines are in the reciprocal axes of the conventional cell, and run from Γ up to the wave that doubles the primitive cell. A point with * is interpolated, which is least sure for the lowest branches, and can make a real mode imaginary, or an imaginary one real. On a superlattice under 10 Å across, a low mode with * can be off by half or more, as one was in our test of HfVGe.", "The remaining notes are on the crystal's structure and ground state.", "The crystal lies 110 meV per atom above another structure of this formula, one from the Materials Project in space group I-42d."]}, "run_times": {"this_property": ["r²SCAN single point (4 atoms, 1,936 k-points): 29 s on 4 vCPUs (AMD EPYC).", "r²SCAN single point, 28 runs: from 24 s (4 atoms, 1,936 k-points) to 64 s (8 atoms, 968 k-points) on 16 vCPUs (AMD EPYC), summing to 19 min.", "phonopy, phonon spectrum and thermal properties from given force constants (4 atoms): 1 s on 4 vCPUs (AMD EPYC).", "phonopy, phonon spectrum and thermal properties from given force constants (4 atoms): 1 s on 1 vCPU (Intel Xeon).", "phonopy, phonon density of states from given force constants (4 atoms): 1 s on 1 vCPU (Intel Xeon).", "phonopy, phonon dispersion from given force constants (4 atoms): 1 s on 1 vCPU (Intel Xeon).", "Together these used 5.1 vCPU-hours."]}}